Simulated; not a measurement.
{"formula": "Nb4GeC2P", "space_group": "P-6m2", "property": "orbital make-up of the electronic states", "method": {"name": "r²SCAN, with Löwdin's projections of the states", "program": "our DFT code", "known_error": "In our tests on 61 crystals, our DFT code and VASP agreed within 0.05 eV on a centre and 1 point on a share nine times in ten, but another choice of orbitals often changes a share by 10 to 60% of itself, and typically moves a centre by 0.1 eV, or by 0.3 for an early metal's d and 0.7 for a metal's p."}, "notes": ["Our DFT code projects the states on free atoms' orbitals, made orthogonal by Löwdin's method, and our own script averages over energy, so counts and shares are approximate.", "A shell's centre is the mean energy of the middle 80% of its filled states, over all its element's atoms, and its marks are the means around their 10% and 90% points. Its count includes its share of the bonds, so a formally empty shell has one too.", "Energies are from the Fermi level, and states are counted down to −17 eV. A shell may have gaps between its marks, so its centre is a mean and needn't be a level. Weight in a distant band can pull a mark far out, and the centre too.", "Densities of states are of both spins, and are converged to about 5%, except beside narrow peaks and in dips. Those at the Fermi level are averaged over about 0.1 eV, so beside a steep edge they take in its tail.", "The rest of the states lies in shells that aren't named, such as most elements' outer s, or in no orbital, as between the atoms. Most metals' empty p shells aren't projected on, so their neighbours' counts and shares take in part of that weight."], "values": {"filled_shells": {"Nb 4d": {"electrons_per_atom": 4.1, "centre_eV": -3.65, "lower_mark_eV": null, "upper_mark_eV": -0.8}, "Ge 4s": {"electrons_per_atom": 1.3, "centre_eV": -9.0, "lower_mark_eV": -10.4, "upper_mark_eV": -5.6}, "Ge 4p": {"electrons_per_atom": 2.8, "centre_eV": -3.12, "lower_mark_eV": -6.3, "upper_mark_eV": -0.8}, "C 2p": {"electrons_per_atom": 3.2, "centre_eV": -4.67, "lower_mark_eV": -6.1, "upper_mark_eV": -3.0}, "P 3p": {"electrons_per_atom": 3.6, "centre_eV": -4.24, "lower_mark_eV": -6.5, "upper_mark_eV": -2.0}}, "states_at_the_fermi_level_per_eV_per_atom": 0.35, "mean_states_per_eV_per_atom_in_ranges_from_the_fermi_level": {"−1.5 to 0 eV": 0.32, "−0.3 to 0 eV": 0.32, "0 to 0.3 eV": 0.37, "0 to 1.5 eV": 0.46}, "shares_at_the_fermi_level_percent": {"Nb 4d": 74, "Ge 4p": 11, "C 2p": 7, "P 3p": 4, "Ge 4s": 1, "the rest": 3}, "states_at_the_fermi_level_per_eV_per_atom_of_its_element": {"Nb 4d": 0.52, "Ge 4s": 0.021, "Ge 4p": 0.3, "C 2p": 0.1, "P 3p": 0.11}}, "structure": {"cell": {"a": 3.292, "c": 11.939}, "sites": [["Nb", "2g", 0, 0, 0.3553], ["Nb", "2h", "1/3", "2/3", 0.1619], ["Ge", "1a", 0, 0, 0], ["C", "2i", "2/3", "1/3", 0.2558], ["P", "1d", "1/3", "2/3", 0.5]], "relaxed_in": "r²SCAN", "starting_structure": "a calculated one from the Open Quantum Materials Database"}, "ground_state": {"method": "r²SCAN", "program": "our DFT code", "energy_above_hull_meV_per_atom": 6, "magnetic_order": "none"}, "notes_on_the_results": {"notes": ["Part of Nb 4d lies far down, among the s bands, which pull its lower mark down to −8.8 eV, so that isn't given as a value.", "Within 1.5 eV of the Fermi level the density of states, per eV and atom and averaged over about 0.1 eV, is highest (0.82) at the upper end of that range. Within 1.5 eV of the Fermi level it is lowest (0.20) at −1.30 eV."]}, "run_times": {"this_property": ["Our DFT code, r²SCAN single point with density of states (8 atoms, 432 k-points, 3,174-point k-mesh for the density of states): 51 s on 4 vCPUs (AMD EPYC)."]}}